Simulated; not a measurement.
{"step": "SiHCl3* → SiHCl2* + Cl*", "covered_by": "O*, 16 in the cell, or 12.9 a nm²", "face": "tetragonal WSi₂(112)", "about": "Part of a network of reactions for the thermal atomic layer deposition of WSi2 on itself. The slab was cut from the crystal at rev-vdW-DF2's lattice (a = 3.226, c = 7.858 Å), and is 8.4 Å thick, with its lowest 57% of atoms held and Si outermost. In rev-vdW-DF2 it had the lowest surface energy of 19 endings of 9 low-index faces that aren't polar, each in its smallest cell, at chemical potentials midway between those of the film's equilibria with its two neighbouring solids. In rev-vdW-DF2's tests of this slab with Cl, CO and an adatom, a finer k-mesh than the energies' moved an energy of adsorption by up to 0.005 eV (0.3%), a wider cell (where the site was the same) by 0.04 eV (2.4%), and more held layers by 0.09 eV (5.5%), where the percentages are of those energies' mean size. Its outer atoms shift off their symmetric places, in patterns that lie within 0.02 eV a cell of one another. The film is taken to be this form of the crystal, though it may grow in another, or be amorphous.", "method": "Plane-wave PAW DFT in our DFT code. rev-vdW-DF2 made the structures and vibrations, from starts that learned potentials proposed, and r²SCAN+rVV10, optB88-vdW and RPBE are single points on those structures. optB88-vdW is close kin to rev-vdW-DF2, so their agreement shows little. RPBE has no dispersion, so it binds large fragments too weakly, to the slab and to each other. A star marks what is adsorbed. Energies are electronic, with no zero-point energy unless they say so. PET-MAD ran with D3 dispersion. The slab is W24Si60, with its lowest 48 atoms held, in a cell of 1.24 nm² by 27.5 Å, with a dipole correction. Its k-mesh is 2×2 shifted for structures and 3×3 for energies, which are extrapolated from a Gaussian smearing of 0.2 eV. Each energy had a search for lower electronic states. rev-vdW-DF2's also tested for a magnet, and the other methods have spin only where it found one. In a bond or a structure the slab's atoms are marked (s) and the layer's (l), and z is from the slab's highest atom under the layer alone. Atoms count as bonded within 1.22 times the sum of their covalent radii plus 0.1 Å, and hollows of different stacking aren't told apart. Wavenumbers are with the slab held still, so by the reduced mass the stretch of a bond to one of its atoms is too low, by up to about half where that atom is much the lighter. The layer is held still too, so the stretch of a heavy atom's bond to one of its light atoms can be several times too low. The layer's copies are spectators, and whatever the equation names is added to them. Every structure has that same count, which stay whole on the slab but are arranged anew, and its energy is taken against the layer alone, as its own search arranged it, which needn't be the lowest way. What is added can squeeze the spectators into the rest of a small cell, which can cost more than on a wide face at this coverage. Only a metal atom that is added, bare or in a complex, may bond to spectators, and not if one of its ligands is their like. Any other bond to one counts as another species, and so as another step. Whether such a layer would form, or last at a process's temperature, isn't tested here. Each reactant and product is at its lowest found, in a cell of its own with the whole layer. But SiHCl3* was sought by landing the free molecule, so a lower form may lie behind a barrier. A path may pass through such a form, and the values still count from the given one.", "the_layer_alone_in_rev-vdW-DF2": {"copies_by_their_bonds": {"O to 2 Si": 12, "O to 2 Si and 1 W": 3, "O to 1 Si and 1 W": 1}, "copies_under_a_slab_atom": 3, "it_rebuilds_the_face": "It moves atoms of the slab by up to about 1.7 Å."}, "search": "The learned potential PET-MAD began 18 scans and 40 guesses with the bonds half made, tried tops in 112 further arrangements of the spectators, and refined the lowest. DFT tried 2 of its lowest paths, and a lower one may exist. Moves between sites, of the spectators too, are taken to be faster than the step.", "known_errors": ["Against 15 barriers of small molecules on Ru, Rh, Ir and NiAl, derived from measurements (three are those of functionals that match molecular beams, one of them RPBE), the mean absolute error was 0.41 eV (46% of the mean size) in rev-vdW-DF2, 0.50 (55%) in r²SCAN+rVV10, 0.35 (39%) in optB88-vdW and 0.16 (18%) in RPBE. On average rev-vdW-DF2 put the 7 from the gas 0.56 eV (77%) too low, the 5 splittings on the surface 0.29 eV (31%) too low and the 3 recombinations 0.28 eV (22%) too high. In rev-vdW-DF2, 29 differences between them of over 0.2 eV (0.87 on average) were 58% off, and 86% had the right sign. So rev-vdW-DF2 missed our pass mark (0.2 eV and 25%, with differences under 50% off and 85% right in sign). RPBE met it. Trends between faces are barely tested. No measured case had a halogen, a precursor or a large ligand, or was on Mo or a silicide.", "That check is of clean faces. Among spectators only two values were checked, water's binding among O on Ru and CO's barrier to burning among O on Rh (with 0.44 of a layer, against the measured 0.5), and the mean absolute error was 0.18 eV (20% of the mean size) in rev-vdW-DF2, 0.33 (37%) in r²SCAN+rVV10, 0.18 (21%) in optB88-vdW and 0.27 (30%) in RPBE. These are too few for a pass.", "A lower arrangement may exist. A fragment that is no step's reactant has seldom had such a start.", "Of 161 random states and tops on covered faces, a search twice as long from another seed found one lower by over 0.1 eV for 29 (18%), by 1.12 eV at most, and only a higher one for 25. It found one for 1 of the 2 that had none.", "In 14 random cases with no spin in the narrower cells, VASP's r²SCAN+rVV10 gave the saddles' heights over their two ends within 0.008 eV of this program's on average (1.0% of their mean size), and 0.04 eV at worst."], "outcome": "The top is a saddle that was converged on DFT's forces, with a negative curvature along its mode. DFT relaxations from its two sides gave the structures before and after it. Those could stop at 0.05 eV/Å, so either may be a shelf and no true minimum.", "top_above_the_reactants_eV": {"covered": {"rev-vdW-DF2": 1.39, "r²SCAN+rVV10": 1.46, "optB88-vdW": 1.32, "RPBE": 1.67, "range": "0.35 eV, 24% of their mean size (0.14 eV without RPBE)"}, "clean": {"rev-vdW-DF2": 0.53, "r²SCAN+rVV10": 0.63, "optB88-vdW": 0.56, "RPBE": 0.67}}, "top_above_the_free_molecule_eV": {"covered": {"rev-vdW-DF2": 0.88, "r²SCAN+rVV10": 0.91, "optB88-vdW": 0.66, "RPBE": 1.93, "range": "1.27 eV, 116% of their mean size (0.25 eV without RPBE)", "signs": "agree"}, "clean": {"rev-vdW-DF2": 0.13, "r²SCAN+rVV10": 0.21, "optB88-vdW": 0.06, "RPBE": 0.89}}, "top_above_the_products_eV": {"covered": {"rev-vdW-DF2": 1.88, "r²SCAN+rVV10": 1.96, "optB88-vdW": 1.92, "RPBE": 1.75, "range": "0.21 eV, 11% of their mean size (0.08 eV without RPBE)"}, "clean": {"rev-vdW-DF2": 1.9, "r²SCAN+rVV10": 2.13, "optB88-vdW": 1.91, "RPBE": 1.98}}, "reaction_energy_eV": {"covered": {"rev-vdW-DF2": -0.48, "r²SCAN+rVV10": -0.5, "optB88-vdW": -0.61, "RPBE": -0.08, "range": "0.53 eV, 127% of their mean size (0.13 eV without RPBE)", "signs": "agree"}, "clean": {"rev-vdW-DF2": -1.37, "r²SCAN+rVV10": -1.5, "optB88-vdW": -1.35, "RPBE": -1.32}}, "rise_of_the_top_from_the_clean_face_eV": {"rev-vdW-DF2": 0.76, "r²SCAN+rVV10": 0.69, "optB88-vdW": 0.6, "RPBE": 1.04, "range": "0.44 eV, 57% of their mean size (0.16 eV without RPBE)", "signs": "agree"}, "rates": {"about": "By transition-state theory, at kT/h over the highest in free energy of the top and the two sides, with no tunnelling, diffusion or count of equivalent paths. Where two fragments meet, a constant is per site, and is to be multiplied by both coverages. The adsorbate's atoms vibrate harmonically on a rigid slab, with imaginary modes and those under 50 cm⁻¹ raised to that, which understates the entropy of what is loosely bound. They leave out the layer's own vibrations and the entropy of its arrangements.", "°C": [200, 300, 400], "forward": {"rev-vdW-DF2_zero_point_change_to_the_top_eV": -0.06, "rev-vdW-DF2_prefactor_over_the_top_at_300_°C_per_s": "1.4e+12", "log10_rate_constant_per_s": {"rev-vdW-DF2": [-2.0, 0.5, 2.2], "r²SCAN+rVV10": [-2.8, -0.2, 1.7], "optB88-vdW": [-1.3, 1.1, 2.8], "RPBE": [-5.0, -2.0, 0.1], "range": [3.7, 3.1, 2.7], "range_without_RPBE": [1.5, 1.3, 1.1]}}, "backward": {"rev-vdW-DF2_zero_point_change_to_the_top_eV": -0.06, "rev-vdW-DF2_prefactor_over_the_top_at_300_°C_per_s": "1.5e+13", "log10_rate_constant_per_s": {"rev-vdW-DF2": [-6.2, -2.8, -0.4], "r²SCAN+rVV10": [-7.1, -3.6, -1.1], "optB88-vdW": [-6.8, -3.3, -0.8], "RPBE": [-4.9, -1.7, 0.5], "range": [2.2, 1.9, 1.6], "range_without_RPBE": [0.9, 0.8, 0.7]}}, "from_the_gas": {"about": "Of an ideal gas that is trapped at every collision, and then either leaves or takes this step, on 15 sites a nm². It assumes a free way to where the path begins, which may be a ready hole in the layer, so the real chance may be orders of magnitude lower.", "collisions_per_site_and_s_at_10_Pa": [6900.0, 6300.0, 5800.0], "log10_chance_per_collision_if_the_way_in_is_free": {"rev-vdW-DF2": [-13.5, -11.7, -10.4], "r²SCAN+rVV10": [-13.7, -11.9, -10.6], "optB88-vdW": [-11.1, -9.7, -8.7], "RPBE": [-24.6, -20.9, -18.3], "range": [13.5, 11.2, 9.6], "range_without_RPBE": [2.6, 2.2, 1.9]}}}, "in_rev-vdW-DF2": {"apart": {"SiHCl3*": "no bond to the slab", "Cl*": "Cl to 1 Si", "SiHCl2*": "Si to 1 Si; Cl to 1 Si"}, "along_the_path": {"before": {"eV_against_the_top_on_the_structures_mesh": -1.3, "parting_Si2–Cl5_Å": 2.08, "bonded": "no bond to the slab"}, "top": {"eV_against_the_top_on_the_structures_mesh": 0.0, "parting_Si2–Cl5_Å": 3.07, "bonded": "H to 1 Si; Cl to 1 Si"}, "after": {"eV_against_the_top_on_the_structures_mesh": -0.01, "parting_Si2–Cl5_Å": 3.27, "bonded": "H to 1 Si; Cl to 1 Si"}}, "at_the_top": {"bonds_to_the_slab_Å": {"H3–Si(s)": [1.85], "Cl5–Si(s)": [2.15]}, "own_bonds_Å": {"Cl1–Si2": 2.06, "Si2–H3": 1.59, "Si2–Cl4": 2.05}, "bader_charge_e": -0.59, "bader_charges_e": {"Cl1": -0.68, "Si2": 2.05, "H3": -0.59, "Cl4": -0.68, "Cl5": -0.68}, "work_function_eV": {"the_layer_alone": 5.9, "with_it": 5.74}, "moment_of_the_cell_μB": 0.76, "wavenumbers_cm-1": "23i 23 36 71 86 105 118 168 179 287 462 551 746 916 1455", "to_the_nearest_spectators_Å": ["Cl5–O(l) 2.87", "Cl5–O(l) 2.90", "Cl5–O(l) 3.05"], "structure_Å": "Cl1 0.00 0.00 3.35; Si2 -1.98 0.11 2.77; H3 -1.97 0.61 1.26; Cl4 -2.94 1.58 3.82; Cl5 -3.13 -2.57 1.83; Si(s) -3.02 0.76 -0.26; Si(s) -2.10 -2.34 -0.05; O(l) -2.98 -0.92 -0.51; O(l) -0.58 -1.93 0.59; O(l) -3.82 -5.30 0.65"}}, "notes": ["The two faces' tops are bound in unlike ways, so their difference includes a change of path.", "In RPBE the reactant lies above the free molecule at this structure, so barriers and rates from that state mean little there."], "doubts": ["Some of these results are doubtful; see the notes after them."], "notes_on_the_results": {"doubts": ["SiHCl3*, with the layer, moves an atom of the slab by about 1.69 Å, so it doesn't simply lie on the face as that was cut.", "Cl*, with the layer, moves an atom of the slab by about 1.63 Å, so it doesn't simply lie on the face as that was cut.", "SiHCl2*, with the layer, moves an atom of the slab by about 1.69 Å, so it doesn't simply lie on the face as that was cut.", "In rev-vdW-DF2 1 of 5 starts of SiHCl2* on the clean face didn't stay as they were. The lowest of those became SiCl2* + H*, 0.32 eV below the given state, which may be short-lived.", "The top, with the layer, moves an atom of the slab by about 1.69 Å, so it doesn't simply lie on the face as that was cut.", "In rev-vdW-DF2 the minimum just after the top is shallow, and lies about 1.87 eV above the products' own states. The way on from there wasn't followed, so the barrier may be too low."]}, "run_times": ["a search for a fragment's layers with the learned potential PET-MAD (113 atoms): 4,256 s on 16 vCPUs (AMD EPYC).", "anneals by molecular dynamics, and relaxations with a learned potential, and not DFT (100 atoms): 118 s on one shared H100.", "relaxations with a learned potential, and not DFT (100 atoms): 2 s on one shared H100.", "rev-vdW-DF2 relaxation of a slab in our DFT code, 3 runs (100 atoms): 92 to 137 s each on 16 vCPUs (AMD EPYC).", "rev-vdW-DF2 single point on a slab in our DFT code, with a search for lower electronic states, 4 runs (100 to 105 atoms): 39 to 756 s each on 16 vCPUs (AMD EPYC, Intel Xeon).", "a search for a fragment's poses with the learned potential PET-MAD (89 atoms): 519 s on 16 vCPUs (AMD EPYC).", "a search for a step's saddles with the learned potential PET-MAD, 2 runs (89 to 105 atoms): 695 to 3,152 s each on 16 vCPUs (AMD EPYC).", "a search for a fragment's poses among spectators with the learned potential PET-MAD (105 atoms): 973 s on 16 vCPUs (AMD EPYC).", "rev-vdW-DF2 search for a saddle and its ends in our DFT code, with the learned potential PET-MAD choosing the steps, 2 runs (105 atoms): 988 to 1,197 s each on 16 vCPUs (Intel Xeon).", "r²SCAN+rVV10 single point on a slab in our DFT code, with a search for lower electronic states (100 atoms): 160 s on 16 vCPUs (AMD EPYC).", "optB88-vdW single point on a slab in our DFT code, with a search for lower electronic states (100 atoms): 50 s on 16 vCPUs (AMD EPYC).", "RPBE single point on a slab in our DFT code, with a search for lower electronic states (100 atoms): 95 s on 16 vCPUs (Intel Xeon).", "r²SCAN+rVV10 single point on a slab in our DFT code, with a search for lower electronic states, 2 runs (105 atoms): 450 to 565 s each on 32 vCPUs (AMD EPYC).", "optB88-vdW single point on a slab in our DFT code, with a search for lower electronic states, 2 runs (105 atoms): 125 to 138 s each on 32 vCPUs (AMD EPYC).", "RPBE single point on a slab in our DFT code, with a search for lower electronic states, 2 runs (105 atoms): 145 to 152 s each on 32 vCPUs (AMD EPYC).", "rev-vdW-DF2 force constants of an adsorbate by finite differences in our DFT code, 2 runs (105 atoms): 381 to 1,054 s each on 16 vCPUs (AMD EPYC, Intel Xeon).", "rev-vdW-DF2 single point on a slab in our DFT code, with a search for lower electronic states (105 atoms): 384 s on 32 vCPUs (AMD EPYC)."]}